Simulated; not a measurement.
{"formula": "PaInPb2", "space_group": "P4/mmm", "property": "band gap", "method": {"name": "HSE06, without phonons or spin–orbit coupling", "program": "dft", "known_error": "In our tests HSE06 closed several narrow gaps, of up to 0.3 eV, and an optical one of 0.75 eV. A zero can also be false where the real crystal has a lower symmetry."}, "notes": ["The remaining notes are on the crystal's structure and ground state.", "Few compounds of Pa have been made, so a missing competing phase is likelier than usual.", "A partly filled 5f shell has several states in r²SCAN, and a calculation can end in one that is up to 0.1 eV per atom above the lowest, with another gap and another ranking of the magnetic orders. In our tests, r²SCAN's volumes for metals with moments on uranium, plutonium or americium ran from 6% too small to 15% too large.", "The ground state's moments on protactinium are the spins alone, without the orbital moments that spin–orbit coupling brings. The real moments on protactinium, and their order, may be quite different, and in many such metals they vanish.", "DFT can miss strong correlation in the 5f bands of protactinium, so the real states at the Fermi level may be quite different.", "r²SCAN can give a metal moments that are too large, or that the real one lacks, and can choose the wrong order."], "caution": "Some of these results are doubtful; see the notes after them.", "structure": {"cell": {"a": 4.818, "c": 4.622}, "sites": [["Pa", "1a", 0, 0, 0], ["In", "1c", 0.5, 0.5, 0], ["Pb", "2e", 0, 0.5, 0.5]], "relaxed_in": "r²SCAN", "starting_structure": "a calculated one from the Alexandria database"}, "values": {"band_gap_eV": 0.0}, "ground_state": {"method": "r²SCAN", "program": "dft", "energy_above_hull_meV_per_atom": 0, "band_gap_eV": 0.0, "band_gap_with_spin_orbit_eV": 0.0, "magnetic_order": "antiferromagnetic"}, "notes_on_the_results": {"notes": ["HSE06's state is the lower of two that were found with the d or f orbitals filled differently, by 9 meV per atom."]}, "run_times": {"this_property": ["HSE06 single point with band energies, 2 runs (8 atoms, 75 k-points, bands at 11 k-points, spin-polarised): 4.6 to 8.2 min each on 16 vCPUs (Intel Xeon).", "PBEsol+U single point, 3 runs (8 atoms, 16 k-points, spin-polarised): 10 to 12 s each on 4 vCPUs (Intel Xeon), summing to 32 s.", "PBEsol+U search for the lowest filling of the orbitals (8 atoms, 16 k-points, spin-polarised, light settings): 13 s on 4 vCPUs (Intel Xeon).", "Together these used 3.5 vCPU-hours."]}}